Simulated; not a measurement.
{"formula": "Zr7Te", "space_group": "Fm-3m", "property": "optical response and colour of a metal", "method": {"name": "r²SCAN", "program": "dft", "known_error": "In our tests on 21 metals, its reflectance near 633 nm missed the measured one by 4 percentage points in the median, but by 19 to 28 in copper, TiN and AuAl₂, and in an earlier test by 38 in VN."}, "notes": ["The spectrum is that of independent particles, without local fields or spin–orbit coupling. The free electrons' damping isn't calculated, but taken as 0.1 eV. The transitions between bands are smeared by 0.1 eV, and their lifetimes, which would smooth peaks and dips, are left out.", "A reflectance is a flat surface's at normal incidence, and the colour is that of its mirror reflection in daylight. They and ε are means over polarisations. The film is free-standing and has that mean ε, and the sunlight is AM1.5G. The sphere is far smaller than the wavelength, and a value for a range is a mean over photon energy. The dip is the lowest clear local minimum from 390 to 750 nm, and its place is only rough.", "The lowest plasmon is taken as the first energy at which ε₁ rises through zero with an ε₂ under 2, or under 5 if that zero is sharp. The strongest peak of energy loss can lie far higher. Over 8 eV ε₁ often grazes zero, so the plasmon can be many eV wide, and another zero could have counted. Its energy hasn't been tested against measurement."], "values": {"unscreened_plasma_energy_of_free_electrons_eV": 4.8, "lowest_plasmon_eV": 17.07, "interband_onset_eV": null, "reflectance_percent": {"450 nm": 57, "550 nm": 54, "633 nm": 57, "650 nm": 58}, "permittivity_at_633_nm": {"ε1": -3.1, "ε2": 21}, "dip_in_reflectance": {"wavelength_nm": 570, "reflectance_percent": 53}, "interband_ε2": {"0.5 eV": 97, "0.75 eV": 63, "1 eV": 30, "1.25 eV": 21, "1.5 eV": 26, "2 eV": 20, "3 eV": 18, "5 eV": 8.1}, "plasmonic_quality_−ε1/ε2_at_633_nm": 0.15, "colour_CIELAB": {"L*": 79, "a*": 1, "b*": -2, "C*": 2}, "sunlight_absorbed_by_an_opaque_piece_percent": 37, "daylight_through_a_10_nm_film_percent": 21, "absorption_of_a_small_sphere_in_water_um2_per_um3": {"400 to 700 nm": 13, "700 to 1350 nm": 5.2}, "mean_interband_ε2_from_800_to_2500_nm": 43}, "structure": {"cell": {"a": 8.979}, "sites": [["Zr", "4a", 0, 0, 0], ["Zr", "24d", 0, 0.25, 0.25], ["Te", "4b", 0.5, 0.5, 0.5]], "relaxed_in": "r²SCAN", "starting_structure": "a calculated one from the Alexandria database"}, "ground_state": {"method": "r²SCAN", "program": "dft", "energy_above_hull_meV_per_atom": 108, "magnetic_order": "none"}, "notes_on_the_results": {"notes": ["The mean ε₁ first rises through zero at 2.12 eV, but with an ε₂ of 20 that is too damped to count as a plasmon. The lowest zero that is sharp, or has little loss, is the plasmon at 17.07 eV.", "The mean ε₂ of the transitions between bands is already over 1 at 0.3 eV, the lowest energy that is looked at, so no onset is given. A clear window, in which it stays under 1 just above the plasmon, is looked for only where the plasmon lies under 5 eV.", "The absorption of a small sphere of it in water has no strong, clear peak between 0.5 and 5 eV, but rises to 66 μm² per μm³ by 5 eV. The sphere's plasmon needs ε₁ near −3.5 and a small ε₂."]}, "run_times": {"this_property": ["r²SCAN single point with independent-particle optics (8 atoms, 7×7×7 k-mesh, 87 empty bands): 6.5 min on 4 vCPUs (AMD EPYC)."]}}